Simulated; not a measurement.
{"material": "amorphous Er₀.₅Si₀.₅O₁.₀₇N₀.₄₆ on GaN", "family": "amorphous insulators on GaN and silicon carbide", "design": {"channel": "GaN", "host": "Si", "guest": "Er", "share": 0.5, "nitrogen": 0.3}, "what": "one periodic stack of amorphous Er₀.₅Si₀.₅O₁.₀₇N₀.₄₆ and GaN(0001), with two interfaces", "formula": "Er23Ga120H18N143O55Si23", "method": "Quenched from the melt with the learned potential PET-MAD, and partly relaxed in r²SCAN (our DFT code) with the channel's inner planes held. The barriers use this stack's line-up, HSE06 edges for the channel, and dielectric-dependent PBE0 edges for the vibrating glass. The channel is two mirrored halves, whose backs are capped with hydrogen and face each other across a gap.", "check_against_measurements": {"summary": "Barriers for holes were compared with 18 photoemission values from three groups, mostly of simple oxides on GaN. A change of insulator within one group's values was 0.63 eV off, against 1.03 eV for predicting no change, but among the metal oxides alone it was hardly better than predicting no change. Barriers for electrons failed the same check (1.6 eV off, no better than no change), and oxynitrides, the interface's own dipole and the other properties are unchecked.", "properties": {"barrier for holes": {"bar": "missed, with an error in a change of 0.63 eV, where 0.5 was allowed and predicting no change gives 1.03", "least_change_taken_as_resolved": "0.65 eV"}}, "failed": {"barrier for electrons": "an error in a change of 1.63 eV, against a bar of 0.50 and 1.60 for predicting no change"}}, "known_limit": "Against 12 measured cases on GaN and SiC, ten of this method's conduction edges were within about 0.8 eV, as often high as low. MgO's was about 3 eV too low, and that of an oxide of Al and Ti 1.5 eV too high. So a change in the barrier for electrons between insulators was no better than predicting none. Where our DFT code holds a lanthanide's 4f shell in the core, it uses pslibrary's PAW files with an added f projector. That projector was set by agreement with VASP, so a repeat in VASP isn't wholly independent.", "caveats": ["The learned potential treated Er as Y. DFT has Er with its 4f shell in the core, so the edges leave out any 4f levels.", "By our own rule, a cell is partly crystallised if its cations' strongest Bragg peak is over half a perfect crystal's. Glassy ones have 0.15 to 0.4 of it, and some lie between.", "The hybrid's gaps of these glasses can miss those of real films by about 2 eV either way. Silica's is 9.9 eV against a measured 8.9 (Afanas'ev and Stesmans, 2000), and MgO's barriers on GaN are 2.3 eV for holes and 0.1 for electrons, against a measured 1.2 and 2.8 (Supardan and colleagues, 2019)."], "against_photoemission": "This very pair wasn't compared. In the check's SiO₂ on GaN, the barrier for holes is within 0.1 eV of the median of 2 series of measurements (whose values span 1.2 eV). Nitrogen moves the valence edge, and this design may miss by another amount.", "quench_ps": 13.8, "partly_crystallised": false, "strongest_bragg_peak_of_the_cations": 0.148, "barriers_ev": {"electrons": 1.785, "holes": 0.547}, "r2scan_gap_at_one_k_point_ev": 1.797, "largest_force_left_ev_angstrom": 0.104, "structure_from_learned_potential": {"lattice_angstrom": [[9.567, 5.524, 0.0], [-9.567, 5.524, 0.0], [0.0, 0.0, 46.216]], "sites_fractional": [["Ga", 0.9976, 0.5023, 0.6057], ["Ga", 0.1742, 0.8409, 0.6094], ["Ga", 0.01, 0.0064, 0.611], ["Ga", 0.1749, 0.3451, 0.6066], ["Ga", 0.34, 0.6741, 0.6005], ["Ga", 0.361, 0.1825, 0.6053], ["Ga", 0.5086, 0.5182, 0.6056], ["Ga", 0.6802, 0.8496, 0.6097], ["Ga", 0.4982, 0.019, 0.6129], ["Ga", 0.6497, 0.3197, 0.6049], ["Ga", 0.8259, 0.6582, 0.608], ["Ga", 0.842, 0.1779, 0.6064], ["N", 0.1694, 0.672, 0.5936], ["N", 0.334, 0.0015, 0.5924], ["N", 0.1793, 0.1749, 0.596], ["N", 0.3392, 0.5087, 0.5906], ["N", 0.5088, 0.8453, 0.5958], ["N", 0.5069, 0.3543, 0.5895], ["N", 0.6766, 0.684, 0.5932], ["N", 0.8461, 0.0112, 0.5946], ["N", 0.6698, 0.1638, 0.5929], ["N", 0.8261, 0.4929, 0.5932], ["N", 0.0006, 0.8313, 0.596], ["N", 0.0071, 0.3398, 0.5922], ["Ga", 0.166, 0.6678, 0.5505], ["Ga", 0.3339, 0.9993, 0.5509], ["Ga", 0.1683, 0.1671, 0.5521], ["Ga", 0.3341, 0.4997, 0.5493], ["Ga", 0.5041, 0.8377, 0.5518], ["Ga", 0.5006, 0.3357, 0.549], ["Ga", 0.6682, 0.6692, 0.5511], ["Ga", 0.8355, 0.0013, 0.5518], ["Ga", 0.6664, 0.1652, 0.551], ["Ga", 0.8316, 0.499, 0.5509], ["Ga", 0.0001, 0.8332, 0.5525], ["Ga", 0.0007, 0.3336, 0.5505], ["N", 0.0, 0.5, 0.537], ["N", 0.1667, 0.8333, 0.537], ["N", 0.0, 0.0, 0.537], ["N", 0.1667, 0.3333, 0.537], ["N", 0.3333, 0.6667, 0.537], ["N", 0.3333, 0.1667, 0.537], ["N", 0.5, 0.5, 0.537], ["N", 0.6667, 0.8333, 0.537], ["N", 0.5, 0.0, 0.537], ["N", 0.6667, 0.3333, 0.537], ["N", 0.8333, 0.6667, 0.537], ["N", 0.8333, 0.1667, 0.537], ["Ga", 0.0, 0.5, 0.4947], ["Ga", 0.1667, 0.8333, 0.4947], ["Ga", 0.0, 0.0, 0.4947], ["Ga", 0.1667, 0.3333, 0.4947], ["Ga", 0.3333, 0.6667, 0.4947], ["Ga", 0.3333, 0.1667, 0.4947], ["Ga", 0.5, 0.5, 0.4947], ["Ga", 0.6667, 0.8333, 0.4947], ["Ga", 0.5, 0.0, 0.4947], ["Ga", 0.6667, 0.3333, 0.4947], ["Ga", 0.8333, 0.6667, 0.4947], ["Ga", 0.8333, 0.1667, 0.4947], ["N", 0.1667, 0.6667, 0.4808], ["N", 0.3333, 1.0, 0.4808], ["N", 0.1667, 0.1667, 0.4808], ["N", 0.3333, 0.5, 0.4808], ["N", 0.5, 0.8333, 0.4808], ["N", 0.5, 0.3333, 0.4808], ["N", 0.6667, 0.6667, 0.4808], ["N", 0.8333, 1.0, 0.4808], ["N", 0.6667, 0.1667, 0.4808], ["N", 0.8333, 0.5, 0.4808], ["N", 0.0, 0.8333, 0.4808], ["N", 1.0, 0.3333, 0.4808], ["Ga", 0.1667, 0.6667, 0.4385], ["Ga", 0.3333, 1.0, 0.4385], ["Ga", 0.1667, 0.1667, 0.4385], ["Ga", 0.3333, 0.5, 0.4385], ["Ga", 0.5, 0.8333, 0.4385], ["Ga", 0.5, 0.3333, 0.4385], ["Ga", 0.6667, 0.6667, 0.4385], ["Ga", 0.8333, 1.0, 0.4385], ["Ga", 0.6667, 0.1667, 0.4385], ["Ga", 0.8333, 0.5, 0.4385], ["Ga", 0.0, 0.8333, 0.4385], ["Ga", 1.0, 0.3333, 0.4385], ["N", 0.0, 0.5, 0.4247], ["N", 0.1667, 0.8333, 0.4247], ["N", 0.0, 0.0, 0.4247], ["N", 0.1667, 0.3333, 0.4247], ["N", 0.3333, 0.6667, 0.4247], ["N", 0.3333, 0.1667, 0.4247], ["N", 0.5, 0.5, 0.4247], ["N", 0.6667, 0.8333, 0.4247], ["N", 0.5, 0.0, 0.4247], ["N", 0.6667, 0.3333, 0.4247], ["N", 0.8333, 0.6667, 0.4247], ["N", 0.8333, 0.1667, 0.4247], ["Ga", 0.0, 0.5, 0.3823], ["Ga", 0.1667, 0.8333, 0.3823], ["Ga", 0.0, 0.0, 0.3823], ["Ga", 0.1667, 0.3333, 0.3823], ["Ga", 0.3333, 0.6667, 0.3823], ["Ga", 0.3333, 0.1667, 0.3823], ["Ga", 0.5, 0.5, 0.3823], ["Ga", 0.6667, 0.8333, 0.3823], ["Ga", 0.5, 0.0, 0.3823], ["Ga", 0.6667, 0.3333, 0.3823], ["Ga", 0.8333, 0.6667, 0.3823], ["Ga", 0.8333, 0.1667, 0.3823], ["N", 0.1667, 0.6667, 0.3685], ["N", 0.3333, 1.0, 0.3685], ["N", 0.1667, 0.1667, 0.3685], ["N", 0.3333, 0.5, 0.3685], ["N", 0.5, 0.8333, 0.3685], ["N", 0.5, 0.3333, 0.3685], ["N", 0.6667, 0.6667, 0.3685], ["N", 0.8333, 1.0, 0.3685], ["N", 0.6667, 0.1667, 0.3685], ["N", 0.8333, 0.5, 0.3685], ["N", 0.0, 0.8333, 0.3685], ["N", 1.0, 0.3333, 0.3685], ["H", 0.3333, 1.0, 0.3464], ["H", 0.1667, 0.1667, 0.3464], ["H", 0.3333, 0.5, 0.3464], ["H", 0.5, 0.8333, 0.3464], ["H", 0.6667, 0.6667, 0.3464], ["H", 0.6667, 0.1667, 0.3464], ["H", 0.8333, 0.5, 0.3464], ["H", 0.0, 0.8333, 0.3464], ["H", 1.0, 0.3333, 0.3464], ["Ga", 0.9976, 0.4963, 0.0022], ["Ga", 0.1612, 0.8295, 0.9995], ["Ga", 0.995, 0.9975, 0.0021], ["Ga", 0.1575, 0.3254, 0.9997], ["Ga", 0.3307, 0.6648, 0.9983], ["Ga", 0.3253, 0.1676, 0.9963], ["Ga", 0.5008, 0.4942, 0.9954], ["Ga", 0.6629, 0.8284, 0.9964], ["Ga", 0.4976, 0.998, 0.0025], ["Ga", 0.6604, 0.3283, 0.0037], ["Ga", 0.8295, 0.665, 0.0034], ["Ga", 0.8286, 0.1621, 0.0008], ["N", 0.1655, 0.6655, 0.0133], ["N", 0.3282, 0.9994, 0.0119], ["N", 0.1619, 0.1646, 0.0148], ["N", 0.3299, 0.495, 0.0109], ["N", 0.4971, 0.829, 0.0131], ["N", 0.493, 0.3297, 0.0137], ["N", 0.6599, 0.6629, 0.0131], ["N", 0.8253, 0.994, 0.0134], ["N", 0.664, 0.1628, 0.016], ["N", 0.8303, 0.4972, 0.0143], ["N", 0.9981, 0.8311, 0.0155], ["N", 0.9955, 0.329, 0.015], ["Ga", 0.1676, 0.6674, 0.056], ["Ga", 0.3322, 0.001, 0.0554], ["Ga", 0.167, 0.1669, 0.0563], ["Ga", 0.3334, 0.4991, 0.0547], ["Ga", 0.5003, 0.8322, 0.0557], ["Ga", 0.4975, 0.3331, 0.0557], ["Ga", 0.6643, 0.6661, 0.0556], ["Ga", 0.8315, 0.9986, 0.0559], ["Ga", 0.6669, 0.1661, 0.0574], ["Ga", 0.8332, 0.4997, 0.0569], ["Ga", 0.0006, 0.8336, 0.057], ["Ga", 0.9999, 0.3322, 0.0567], ["N", 0.0, 0.5, 0.07], ["N", 0.1667, 0.8333, 0.07], ["N", 0.0, 0.0, 0.07], ["N", 0.1667, 0.3333, 0.07], ["N", 0.3333, 0.6667, 0.07], ["N", 0.3333, 0.1667, 0.07], ["N", 0.5, 0.5, 0.07], ["N", 0.6667, 0.8333, 0.07], ["N", 0.5, 0.0, 0.07], ["N", 0.6667, 0.3333, 0.07], ["N", 0.8333, 0.6667, 0.07], ["N", 0.8333, 0.1667, 0.07], ["Ga", 0.0, 0.5, 0.1124], ["Ga", 0.1667, 0.8333, 0.1124], ["Ga", 0.0, 0.0, 0.1124], ["Ga", 0.1667, 0.3333, 0.1124], ["Ga", 0.3333, 0.6667, 0.1124], ["Ga", 0.3333, 0.1667, 0.1124], ["Ga", 0.5, 0.5, 0.1124], ["Ga", 0.6667, 0.8333, 0.1124], ["Ga", 0.5, 0.0, 0.1124], ["Ga", 0.6667, 0.3333, 0.1124], ["Ga", 0.8333, 0.6667, 0.1124], ["Ga", 0.8333, 0.1667, 0.1124], ["N", 0.1667, 0.6667, 0.1262], ["N", 0.3333, 1.0, 0.1262], ["N", 0.1667, 0.1667, 0.1262], ["N", 0.3333, 0.5, 0.1262], ["N", 0.5, 0.8333, 0.1262], ["N", 0.5, 0.3333, 0.1262], ["N", 0.6667, 0.6667, 0.1262], ["N", 0.8333, 1.0, 0.1262], ["N", 0.6667, 0.1667, 0.1262], ["N", 0.8333, 0.5, 0.1262], ["N", 0.0, 0.8333, 0.1262], ["N", 1.0, 0.3333, 0.1262], ["Ga", 0.1667, 0.6667, 0.1686], ["Ga", 0.3333, 1.0, 0.1686], ["Ga", 0.1667, 0.1667, 0.1686], ["Ga", 0.3333, 0.5, 0.1686], ["Ga", 0.5, 0.8333, 0.1686], ["Ga", 0.5, 0.3333, 0.1686], ["Ga", 0.6667, 0.6667, 0.1686], ["Ga", 0.8333, 1.0, 0.1686], ["Ga", 0.6667, 0.1667, 0.1686], ["Ga", 0.8333, 0.5, 0.1686], ["Ga", 0.0, 0.8333, 0.1686], ["Ga", 1.0, 0.3333, 0.1686], ["N", 0.0, 0.5, 0.1824], ["N", 0.1667, 0.8333, 0.1824], ["N", 0.0, 0.0, 0.1824], ["N", 0.1667, 0.3333, 0.1824], ["N", 0.3333, 0.6667, 0.1824], ["N", 0.3333, 0.1667, 0.1824], ["N", 0.5, 0.5, 0.1824], ["N", 0.6667, 0.8333, 0.1824], ["N", 0.5, 0.0, 0.1824], ["N", 0.6667, 0.3333, 0.1824], ["N", 0.8333, 0.6667, 0.1824], ["N", 0.8333, 0.1667, 0.1824], ["Ga", 0.0, 0.5, 0.2248], ["Ga", 0.1667, 0.8333, 0.2248], ["Ga", 0.0, 0.0, 0.2248], ["Ga", 0.1667, 0.3333, 0.2248], ["Ga", 0.3333, 0.6667, 0.2248], ["Ga", 0.3333, 0.1667, 0.2248], ["Ga", 0.5, 0.5, 0.2248], ["Ga", 0.6667, 0.8333, 0.2248], ["Ga", 0.5, 0.0, 0.2248], ["Ga", 0.6667, 0.3333, 0.2248], ["Ga", 0.8333, 0.6667, 0.2248], ["Ga", 0.8333, 0.1667, 0.2248], ["N", 0.1667, 0.6667, 0.2386], ["N", 0.3333, 1.0, 0.2386], ["N", 0.1667, 0.1667, 0.2386], ["N", 0.3333, 0.5, 0.2386], ["N", 0.5, 0.8333, 0.2386], ["N", 0.5, 0.3333, 0.2386], ["N", 0.6667, 0.6667, 0.2386], ["N", 0.8333, 1.0, 0.2386], ["N", 0.6667, 0.1667, 0.2386], ["N", 0.8333, 0.5, 0.2386], ["N", 0.0, 0.8333, 0.2386], ["N", 1.0, 0.3333, 0.2386], ["H", 0.3333, 1.0, 0.2607], ["H", 0.1667, 0.1667, 0.2607], ["H", 0.3333, 0.5, 0.2607], ["H", 0.5, 0.8333, 0.2607], ["H", 0.6667, 0.6667, 0.2607], ["H", 0.6667, 0.1667, 0.2607], ["H", 0.8333, 0.5, 0.2607], ["H", 0.0, 0.8333, 0.2607], ["H", 1.0, 0.3333, 0.2607], ["Er", 0.1099, 0.4588, 0.8731], ["Er", 0.654, 0.548, 0.7633], ["O", 0.0474, 0.6914, 0.7064], ["O", 0.7882, 0.6076, 0.6474], ["O", 0.2328, 0.3811, 0.8948], ["N", 0.5894, 0.4914, 0.7136], ["N", 0.4892, 0.6982, 0.8431], ["Si", 0.8567, 0.2352, 0.7916], ["O", 0.5365, 0.0166, 0.9623], ["O", 0.8666, 0.2287, 0.7556], ["Er", 0.4657, 0.7918, 0.7474], ["Si", 0.6656, 0.1678, 0.9505], ["N", 0.3712, 0.2353, 0.8861], ["O", 0.9695, 0.3713, 0.9142], ["O", 0.8435, 0.5355, 0.7449], ["N", 0.3435, 0.4367, 0.8134], ["O", 0.5985, 0.3233, 0.7703], ["O", 0.3385, 0.6703, 0.9578], ["N", 0.5008, 0.199, 0.6361], ["Si", 0.9649, 0.7982, 0.7861], ["N", 0.3698, 0.3114, 0.6778], ["Er", 0.076, 0.3273, 0.7329], ["O", 0.8527, 0.6938, 0.9633], ["O", 0.8369, 0.7736, 0.7647], ["O", 0.0639, 0.1082, 0.7433], ["N", 0.1133, 0.2923, 0.9566], ["Si", 0.216, 0.2295, 0.8851], ["O", 0.6077, 0.86, 0.7109], ["O", 0.443, 0.5767, 0.7592], ["Si", 0.0097, 0.6347, 0.7382], ["Er", 0.964, 0.5859, 0.9239], ["O", 0.8729, 0.0834, 0.6944], ["N", 0.0009, 0.5021, 0.6463], ["O", 0.946, 0.1655, 0.8081], ["O", 0.6353, 0.6055, 0.8109], ["O", 0.9495, 0.7984, 0.917], ["Er", 0.761, 0.5567, 0.8467], ["O", 0.0834, 0.8318, 0.8622], ["N", 0.8222, 0.1861, 0.9592], ["O", 0.5946, 0.8959, 0.8873], ["Si", 0.9761, 0.3222, 0.9476], ["O", 0.5442, 0.1173, 0.7137], ["O", 0.4755, 0.9268, 0.6515], ["N", 0.2036, 0.8656, 0.651], ["O", 0.9139, 0.3889, 0.8032], ["Si", 0.1358, 0.1453, 0.9469], ["N", 0.5104, 0.5454, 0.6457], ["O", 0.3749, 0.1985, 0.8278], ["Er", 0.6218, 0.7012, 0.6834], ["O", 0.6951, 0.1312, 0.8008], ["N", 0.8488, 0.832, 0.6958], ["O", 0.2768, 0.6662, 0.6645], ["Si", 0.8957, 0.3543, 0.6667], ["O", 0.5162, 0.4669, 0.8565], ["O", 0.6425, 0.2913, 0.9643], ["Si", 0.3206, 0.5078, 0.7839], ["N", 0.2996, 0.1867, 0.9561], ["Si", 0.3844, 0.0031, 0.7238], ["Er", 0.6136, 0.3977, 0.6676], ["Er", 0.5025, 0.8444, 0.9319], ["O", 0.0865, 0.5468, 0.7478], ["O", 0.3505, 0.8668, 0.7022], ["Er", 0.4845, 0.1353, 0.7959], ["O", 0.7289, 0.8986, 0.6516], ["O", 0.4536, 0.9013, 0.8197], ["O", 0.0405, 0.9487, 0.8006], ["Er", 0.8311, 0.9391, 0.737], ["Si", 0.3205, 0.8316, 0.6671], ["N", 0.2075, 0.4114, 0.6455], ["Si", 0.1451, 0.5078, 0.6613], ["Si", 0.5765, 0.7489, 0.8774], ["N", 0.9418, 0.5414, 0.8694], ["O", 0.1183, 0.8066, 0.9591], ["Si", 0.1004, 0.6974, 0.867], ["O", 0.6538, 0.8161, 0.956], ["N", 0.1065, 0.1629, 0.8551], ["Er", 0.0709, 0.5925, 0.7966], ["Er", 0.6888, 0.6552, 0.9285], ["O", 0.2939, 0.3106, 0.7329], ["Si", 0.3622, 0.7375, 0.8277], ["Er", 0.7215, 0.3113, 0.7352], ["Er", 0.6664, 0.9261, 0.815], ["O", 0.4897, 0.6491, 0.9057], ["N", 0.199, 0.6653, 0.8414], ["Er", 0.329, 0.4882, 0.9375], ["O", 0.8407, 0.2103, 0.6467], ["N", 0.514, 0.4899, 0.9542], ["Er", 0.2513, 0.0875, 0.6679], ["O", 0.4055, 0.9579, 0.7563], ["N", 0.6321, 0.3168, 0.8499], ["Si", 0.9933, 0.8392, 0.951], ["O", 0.1681, 0.6784, 0.8981], ["O", 0.2953, 0.1391, 0.7717], ["N", 0.2647, 0.0516, 0.716], ["N", 0.0071, 0.9909, 0.9612], ["Si", 0.4159, 0.4071, 0.7097], ["O", 0.7214, 0.7353, 0.8771], ["O", 0.32, 0.6591, 0.7938], ["Si", 0.4705, 0.2913, 0.8556], ["Er", 0.9748, 0.7527, 0.6711], ["Si", 0.9521, 0.1479, 0.8445], ["Er", 0.6614, 0.0606, 0.6808], ["Si", 0.2256, 0.1379, 0.7409], ["O", 0.6573, 0.8842, 0.7702], ["Er", 0.5021, 0.2991, 0.9296], ["O", 0.0452, 0.4027, 0.6887], ["O", 0.6261, 0.1709, 0.917], ["O", 0.9163, 0.6671, 0.8092], ["Si", 0.357, 0.4445, 0.662], ["Si", 0.4915, 0.5477, 0.8296], ["O", 0.3699, 0.5227, 0.6958], ["Er", 0.1862, 0.1817, 0.8061], ["O", 0.8341, 0.9864, 0.8493], ["O", 0.7305, 0.4808, 0.9124], ["N", 0.7591, 0.3211, 0.6865], ["O", 0.0023, 0.4728, 0.9622], ["Er", 0.767, 0.3042, 0.882], ["O", 0.1665, 0.3892, 0.7744], ["O", 0.9213, 0.2616, 0.8591], ["N", 0.0233, 0.0025, 0.6522], ["Er", 0.9675, 0.9227, 0.8771], ["O", 0.0669, 0.7579, 0.7648], ["O", 0.1073, 0.1171, 0.9107], ["Si", 0.8817, 0.9667, 0.6728]]}, "structure_after_r2scan": {"lattice_angstrom": [[9.567, 5.524, 0.0], [-9.567, 5.524, 0.0], [0.0, 0.0, 46.216]], "sites_fractional": [["Ga", 0.9963, 0.4998, 0.6062], ["Ga", 0.1722, 0.8394, 0.61], ["Ga", 0.0072, 0.004, 0.6116], ["Ga", 0.1734, 0.3434, 0.6067], ["Ga", 0.3391, 0.6726, 0.6013], ["Ga", 0.3608, 0.1811, 0.6064], ["Ga", 0.5075, 0.5163, 0.6062], ["Ga", 0.6775, 0.8465, 0.6101], ["Ga", 0.4976, 0.0195, 0.6133], ["Ga", 0.6502, 0.3196, 0.6053], ["Ga", 0.8243, 0.6556, 0.6085], ["Ga", 0.8395, 0.1752, 0.607], ["N", 0.1682, 0.6705, 0.594], ["N", 0.3331, 0.0004, 0.5929], ["N", 0.1783, 0.1729, 0.5965], ["N", 0.3383, 0.5073, 0.5909], ["N", 0.5076, 0.844, 0.596], ["N", 0.5058, 0.3523, 0.5898], ["N", 0.6754, 0.6818, 0.5934], ["N", 0.8439, 0.009, 0.5951], ["N", 0.6693, 0.1627, 0.5929], ["N", 0.8262, 0.4921, 0.5932], ["N", 0.9989, 0.8298, 0.5963], ["N", 0.0051, 0.3371, 0.5925], ["Ga", 0.1659, 0.6678, 0.5509], ["Ga", 0.3338, 0.9993, 0.5513], ["Ga", 0.1685, 0.1669, 0.5524], ["Ga", 0.3342, 0.4998, 0.5496], ["Ga", 0.5039, 0.8376, 0.552], ["Ga", 0.5004, 0.3356, 0.5493], ["Ga", 0.6682, 0.6691, 0.5513], ["Ga", 0.8353, 0.0012, 0.5521], ["Ga", 0.6664, 0.165, 0.5511], ["Ga", 0.8315, 0.4988, 0.5511], ["Ga", 0.9998, 0.8328, 0.5527], ["Ga", 0.0003, 0.3333, 0.5507], ["N", 0.0, 0.5, 0.537], ["N", 0.1667, 0.8333, 0.537], ["N", 0.0, 0.0, 0.537], ["N", 0.1667, 0.3333, 0.537], ["N", 0.3333, 0.6667, 0.537], ["N", 0.3333, 0.1667, 0.537], ["N", 0.5, 0.5, 0.537], ["N", 0.6667, 0.8333, 0.537], ["N", 0.5, 0.0, 0.537], ["N", 0.6667, 0.3333, 0.537], ["N", 0.8333, 0.6667, 0.537], ["N", 0.8333, 0.1667, 0.537], ["Ga", 0.0, 0.5, 0.4947], ["Ga", 0.1667, 0.8333, 0.4947], ["Ga", 0.0, 0.0, 0.4947], ["Ga", 0.1667, 0.3333, 0.4947], ["Ga", 0.3333, 0.6667, 0.4947], ["Ga", 0.3333, 0.1667, 0.4947], ["Ga", 0.5, 0.5, 0.4947], ["Ga", 0.6667, 0.8333, 0.4947], ["Ga", 0.5, 0.0, 0.4947], ["Ga", 0.6667, 0.3333, 0.4947], ["Ga", 0.8333, 0.6667, 0.4947], ["Ga", 0.8333, 0.1667, 0.4947], ["N", 0.1667, 0.6667, 0.4808], ["N", 0.3333, 1.0, 0.4808], ["N", 0.1667, 0.1667, 0.4808], ["N", 0.3333, 0.5, 0.4808], ["N", 0.5, 0.8333, 0.4808], ["N", 0.5, 0.3333, 0.4808], ["N", 0.6667, 0.6667, 0.4808], ["N", 0.8333, 1.0, 0.4808], ["N", 0.6667, 0.1667, 0.4808], ["N", 0.8333, 0.5, 0.4808], ["N", 0.0, 0.8333, 0.4808], ["N", 1.0, 0.3333, 0.4808], ["Ga", 0.1667, 0.6667, 0.4385], ["Ga", 0.3333, 1.0, 0.4385], ["Ga", 0.1667, 0.1667, 0.4385], ["Ga", 0.3333, 0.5, 0.4385], ["Ga", 0.5, 0.8333, 0.4385], ["Ga", 0.5, 0.3333, 0.4385], ["Ga", 0.6667, 0.6667, 0.4385], ["Ga", 0.8333, 1.0, 0.4385], ["Ga", 0.6667, 0.1667, 0.4385], ["Ga", 0.8333, 0.5, 0.4385], ["Ga", 0.0, 0.8333, 0.4385], ["Ga", 1.0, 0.3333, 0.4385], ["N", 0.0, 0.5, 0.4247], ["N", 0.1667, 0.8333, 0.4247], ["N", 0.0, 0.0, 0.4247], ["N", 0.1667, 0.3333, 0.4247], ["N", 0.3333, 0.6667, 0.4247], ["N", 0.3333, 0.1667, 0.4247], ["N", 0.5, 0.5, 0.4247], ["N", 0.6667, 0.8333, 0.4247], ["N", 0.5, 0.0, 0.4247], ["N", 0.6667, 0.3333, 0.4247], ["N", 0.8333, 0.6667, 0.4247], ["N", 0.8333, 0.1667, 0.4247], ["Ga", 0.0, 0.5, 0.3823], ["Ga", 0.1667, 0.8333, 0.3823], ["Ga", 0.0, 0.0, 0.3823], ["Ga", 0.1667, 0.3333, 0.3823], ["Ga", 0.3333, 0.6667, 0.3823], ["Ga", 0.3333, 0.1667, 0.3823], ["Ga", 0.5, 0.5, 0.3823], ["Ga", 0.6667, 0.8333, 0.3823], ["Ga", 0.5, 0.0, 0.3823], ["Ga", 0.6667, 0.3333, 0.3823], ["Ga", 0.8333, 0.6667, 0.3823], ["Ga", 0.8333, 0.1667, 0.3823], ["N", 0.1667, 0.6667, 0.3685], ["N", 0.3333, 1.0, 0.3685], ["N", 0.1667, 0.1667, 0.3685], ["N", 0.3333, 0.5, 0.3685], ["N", 0.5, 0.8333, 0.3685], ["N", 0.5, 0.3333, 0.3685], ["N", 0.6667, 0.6667, 0.3685], ["N", 0.8333, 1.0, 0.3685], ["N", 0.6667, 0.1667, 0.3685], ["N", 0.8333, 0.5, 0.3685], ["N", 0.0, 0.8333, 0.3685], ["N", 1.0, 0.3333, 0.3685], ["H", 0.3333, 1.0, 0.3464], ["H", 0.1667, 0.1667, 0.3464], ["H", 0.3333, 0.5, 0.3464], ["H", 0.5, 0.8333, 0.3464], ["H", 0.6667, 0.6667, 0.3464], ["H", 0.6667, 0.1667, 0.3464], ["H", 0.8333, 0.5, 0.3464], ["H", 0.0, 0.8333, 0.3464], ["H", 1.0, 0.3333, 0.3464], ["Ga", 0.9991, 0.4965, 0.0019], ["Ga", 0.1618, 0.829, 0.9991], ["Ga", 0.9967, 0.9972, 0.0018], ["Ga", 0.1586, 0.3252, 0.9993], ["Ga", 0.3323, 0.6634, 0.9978], ["Ga", 0.3267, 0.1682, 0.9959], ["Ga", 0.5019, 0.4937, 0.9949], ["Ga", 0.6653, 0.8276, 0.9964], ["Ga", 0.499, 0.9968, 0.002], ["Ga", 0.6601, 0.3266, 0.0034], ["Ga", 0.8304, 0.6647, 0.0031], ["Ga", 0.8296, 0.1626, 0.0005], ["N", 0.1672, 0.6656, 0.013], ["N", 0.3297, 0.9989, 0.0115], ["N", 0.1632, 0.1646, 0.0146], ["N", 0.3309, 0.4944, 0.011], ["N", 0.4987, 0.8283, 0.0128], ["N", 0.4939, 0.3292, 0.0136], ["N", 0.6612, 0.6621, 0.0131], ["N", 0.8271, 0.9945, 0.0133], ["N", 0.6647, 0.1617, 0.0159], ["N", 0.8309, 0.4962, 0.0139], ["N", 0.9991, 0.8308, 0.0154], ["N", 0.9968, 0.329, 0.0148], ["Ga", 0.1679, 0.6675, 0.0557], ["Ga", 0.3324, 0.0009, 0.055], ["Ga", 0.1671, 0.1671, 0.0561], ["Ga", 0.3335, 0.499, 0.0545], ["Ga", 0.5003, 0.8321, 0.0554], ["Ga", 0.4975, 0.3331, 0.0555], ["Ga", 0.6643, 0.6659, 0.0554], ["Ga", 0.8317, 0.9987, 0.0557], ["Ga", 0.6669, 0.1659, 0.0572], ["Ga", 0.8332, 0.4996, 0.0567], ["Ga", 0.0006, 0.8336, 0.0569], ["Ga", 0.0001, 0.3322, 0.0566], ["N", 0.0, 0.5, 0.07], ["N", 0.1667, 0.8333, 0.07], ["N", 0.0, 0.0, 0.07], ["N", 0.1667, 0.3333, 0.07], ["N", 0.3333, 0.6667, 0.07], ["N", 0.3333, 0.1667, 0.07], ["N", 0.5, 0.5, 0.07], ["N", 0.6667, 0.8333, 0.07], ["N", 0.5, 0.0, 0.07], ["N", 0.6667, 0.3333, 0.07], ["N", 0.8333, 0.6667, 0.07], ["N", 0.8333, 0.1667, 0.07], ["Ga", 0.0, 0.5, 0.1124], ["Ga", 0.1667, 0.8333, 0.1124], ["Ga", 0.0, 0.0, 0.1124], ["Ga", 0.1667, 0.3333, 0.1124], ["Ga", 0.3333, 0.6667, 0.1124], ["Ga", 0.3333, 0.1667, 0.1124], ["Ga", 0.5, 0.5, 0.1124], ["Ga", 0.6667, 0.8333, 0.1124], ["Ga", 0.5, 0.0, 0.1124], ["Ga", 0.6667, 0.3333, 0.1124], ["Ga", 0.8333, 0.6667, 0.1124], ["Ga", 0.8333, 0.1667, 0.1124], ["N", 0.1667, 0.6667, 0.1262], ["N", 0.3333, 1.0, 0.1262], ["N", 0.1667, 0.1667, 0.1262], ["N", 0.3333, 0.5, 0.1262], ["N", 0.5, 0.8333, 0.1262], ["N", 0.5, 0.3333, 0.1262], ["N", 0.6667, 0.6667, 0.1262], ["N", 0.8333, 1.0, 0.1262], ["N", 0.6667, 0.1667, 0.1262], ["N", 0.8333, 0.5, 0.1262], ["N", 0.0, 0.8333, 0.1262], ["N", 1.0, 0.3333, 0.1262], ["Ga", 0.1667, 0.6667, 0.1686], ["Ga", 0.3333, 1.0, 0.1686], ["Ga", 0.1667, 0.1667, 0.1686], ["Ga", 0.3333, 0.5, 0.1686], ["Ga", 0.5, 0.8333, 0.1686], ["Ga", 0.5, 0.3333, 0.1686], ["Ga", 0.6667, 0.6667, 0.1686], ["Ga", 0.8333, 1.0, 0.1686], ["Ga", 0.6667, 0.1667, 0.1686], ["Ga", 0.8333, 0.5, 0.1686], ["Ga", 0.0, 0.8333, 0.1686], ["Ga", 1.0, 0.3333, 0.1686], ["N", 0.0, 0.5, 0.1824], ["N", 0.1667, 0.8333, 0.1824], ["N", 0.0, 0.0, 0.1824], ["N", 0.1667, 0.3333, 0.1824], ["N", 0.3333, 0.6667, 0.1824], ["N", 0.3333, 0.1667, 0.1824], ["N", 0.5, 0.5, 0.1824], ["N", 0.6667, 0.8333, 0.1824], ["N", 0.5, 0.0, 0.1824], ["N", 0.6667, 0.3333, 0.1824], ["N", 0.8333, 0.6667, 0.1824], ["N", 0.8333, 0.1667, 0.1824], ["Ga", 0.0, 0.5, 0.2248], ["Ga", 0.1667, 0.8333, 0.2248], ["Ga", 0.0, 0.0, 0.2248], ["Ga", 0.1667, 0.3333, 0.2248], ["Ga", 0.3333, 0.6667, 0.2248], ["Ga", 0.3333, 0.1667, 0.2248], ["Ga", 0.5, 0.5, 0.2248], ["Ga", 0.6667, 0.8333, 0.2248], ["Ga", 0.5, 0.0, 0.2248], ["Ga", 0.6667, 0.3333, 0.2248], ["Ga", 0.8333, 0.6667, 0.2248], ["Ga", 0.8333, 0.1667, 0.2248], ["N", 0.1667, 0.6667, 0.2386], ["N", 0.3333, 1.0, 0.2386], ["N", 0.1667, 0.1667, 0.2386], ["N", 0.3333, 0.5, 0.2386], ["N", 0.5, 0.8333, 0.2386], ["N", 0.5, 0.3333, 0.2386], ["N", 0.6667, 0.6667, 0.2386], ["N", 0.8333, 1.0, 0.2386], ["N", 0.6667, 0.1667, 0.2386], ["N", 0.8333, 0.5, 0.2386], ["N", 0.0, 0.8333, 0.2386], ["N", 1.0, 0.3333, 0.2386], ["H", 0.3333, 1.0, 0.2607], ["H", 0.1667, 0.1667, 0.2607], ["H", 0.3333, 0.5, 0.2607], ["H", 0.5, 0.8333, 0.2607], ["H", 0.6667, 0.6667, 0.2607], ["H", 0.6667, 0.1667, 0.2607], ["H", 0.8333, 0.5, 0.2607], ["H", 0.0, 0.8333, 0.2607], ["H", 1.0, 0.3333, 0.2607], ["Er", 0.1038, 0.4564, 0.8737], ["Er", 0.6474, 0.5387, 0.7631], ["O", 0.0339, 0.6808, 0.7067], ["O", 0.787, 0.6001, 0.6477], ["O", 0.2289, 0.3809, 0.8942], ["N", 0.5829, 0.484, 0.7138], ["N", 0.4885, 0.6953, 0.843], ["Si", 0.8504, 0.2352, 0.7924], ["O", 0.5408, 0.0107, 0.9616], ["O", 0.8597, 0.2281, 0.7564], ["Er", 0.4659, 0.7895, 0.7493], ["Si", 0.6652, 0.1654, 0.9499], ["N", 0.3686, 0.2359, 0.8863], ["O", 0.9704, 0.3739, 0.9141], ["O", 0.834, 0.5244, 0.7458], ["N", 0.3385, 0.4326, 0.8137], ["O", 0.589, 0.3139, 0.7697], ["O", 0.3447, 0.6661, 0.9574], ["N", 0.5054, 0.1995, 0.6363], ["Si", 0.9579, 0.7937, 0.7861], ["N", 0.3661, 0.3047, 0.6773], ["Er", 0.0655, 0.3209, 0.7341], ["O", 0.8512, 0.6938, 0.9631], ["O", 0.8283, 0.7649, 0.7645], ["O", 0.0531, 0.1006, 0.7427], ["N", 0.1161, 0.2944, 0.9562], ["Si", 0.2128, 0.229, 0.8846], ["O", 0.5998, 0.8494, 0.7122], ["O", 0.4393, 0.5738, 0.7596], ["Si", 0.0002, 0.6247, 0.7387], ["Er", 0.9642, 0.5851, 0.9233], ["O", 0.8591, 0.0719, 0.6952], ["N", 0.9946, 0.492, 0.6468], ["O", 0.9394, 0.1651, 0.8087], ["O", 0.6303, 0.5936, 0.8101], ["O", 0.9472, 0.7969, 0.9166], ["Er", 0.7576, 0.5546, 0.8463], ["O", 0.0817, 0.8312, 0.8625], ["N", 0.8238, 0.1895, 0.9591], ["O", 0.5937, 0.8886, 0.8882], ["Si", 0.9786, 0.325, 0.9474], ["O", 0.5384, 0.1099, 0.714], ["O", 0.4695, 0.9232, 0.6523], ["N", 0.1969, 0.863, 0.6517], ["O", 0.9107, 0.39, 0.8037], ["Si", 0.137, 0.1451, 0.9464], ["N", 0.5092, 0.5438, 0.6461], ["O", 0.374, 0.1973, 0.8275], ["Er", 0.6145, 0.6943, 0.6848], ["O", 0.6877, 0.1312, 0.8013], ["N", 0.84, 0.823, 0.6962], ["O", 0.2686, 0.6608, 0.6647], ["Si", 0.8892, 0.346, 0.6675], ["O", 0.5146, 0.4652, 0.8564], ["O", 0.6332, 0.2819, 0.9645], ["Si", 0.3152, 0.5026, 0.784], ["N", 0.3011, 0.1861, 0.9556], ["Si", 0.378, 0.9964, 0.7242], ["Er", 0.6105, 0.3923, 0.6685], ["Er", 0.5103, 0.8391, 0.9323], ["O", 0.0777, 0.5379, 0.7485], ["O", 0.3423, 0.8601, 0.7027], ["Er", 0.474, 0.1285, 0.7949], ["O", 0.7195, 0.8899, 0.6522], ["O", 0.449, 0.8962, 0.8197], ["O", 0.0341, 0.9462, 0.8], ["Er", 0.8239, 0.9304, 0.7374], ["Si", 0.3135, 0.8268, 0.6676], ["N", 0.2045, 0.4074, 0.6456], ["Si", 0.139, 0.5001, 0.6619], ["Si", 0.5771, 0.7435, 0.8771], ["N", 0.9366, 0.5413, 0.8702], ["O", 0.1158, 0.8044, 0.959], ["Si", 0.0965, 0.6948, 0.8671], ["O", 0.6593, 0.8129, 0.9561], ["N", 0.1023, 0.1598, 0.8549], ["Er", 0.0657, 0.5915, 0.7971], ["Er", 0.69, 0.6496, 0.9284], ["O", 0.2835, 0.3029, 0.732], ["Si", 0.3577, 0.7319, 0.8278], ["Er", 0.7141, 0.3025, 0.7358], ["Er", 0.6618, 0.9308, 0.8156], ["O", 0.494, 0.6439, 0.9058], ["N", 0.1935, 0.66, 0.8414], ["Er", 0.3325, 0.487, 0.9362], ["O", 0.8313, 0.201, 0.6474], ["N", 0.5144, 0.4872, 0.9538], ["Er", 0.2383, 0.0794, 0.6693], ["O", 0.4003, 0.9528, 0.7568], ["N", 0.6321, 0.318, 0.8512], ["Si", 0.9922, 0.8384, 0.9505], ["O", 0.1631, 0.673, 0.898], ["O", 0.2869, 0.1354, 0.772], ["N", 0.2578, 0.0455, 0.7164], ["N", 0.0087, 0.9912, 0.9609], ["Si", 0.409, 0.3993, 0.7095], ["O", 0.7231, 0.7314, 0.8765], ["O", 0.3129, 0.653, 0.7939], ["Si", 0.4693, 0.29, 0.8557], ["Er", 0.9664, 0.7468, 0.672], ["Si", 0.9473, 0.1462, 0.845], ["Er", 0.6542, 0.0534, 0.6816], ["Si", 0.2159, 0.132, 0.7411], ["O", 0.6559, 0.885, 0.7713], ["Er", 0.502, 0.2968, 0.9292], ["O", 0.0398, 0.3938, 0.6893], ["O", 0.6272, 0.1724, 0.9165], ["O", 0.9136, 0.665, 0.8097], ["Si", 0.3545, 0.4401, 0.6618], ["Si", 0.4888, 0.5434, 0.8292], ["O", 0.3662, 0.5164, 0.6954], ["Er", 0.1848, 0.1813, 0.8067], ["O", 0.8287, 0.9844, 0.8496], ["O", 0.7314, 0.4779, 0.9141], ["N", 0.7527, 0.3145, 0.6874], ["O", 0.0045, 0.4756, 0.9619], ["Er", 0.7676, 0.3108, 0.8826], ["O", 0.1631, 0.3802, 0.7742], ["O", 0.9179, 0.2606, 0.86], ["N", 0.0155, 0.9982, 0.6531], ["Er", 0.9647, 0.9194, 0.8769], ["O", 0.0584, 0.7501, 0.7648], ["O", 0.106, 0.116, 0.9104], ["Si", 0.871, 0.9579, 0.6733]]}, "definitions": "The barrier for holes is the channel's valence edge less the insulator's, and that for electrons is the insulator's conduction edge less the channel's. By our own rule, the glass's valence edge passes over one filled level for every 20 anions, which in oxides usually puts it 0.2 to 0.7 eV under the highest, and with nitrogen can put it further. Its conduction edge passes over up to as many empty levels that are spread over fewer than ten atoms.", "run_times": ["r²SCAN and HSE06 on the channel's crystal in our DFT code (4 atoms): 11 s on 16 vCPUs (Intel Xeon).", "melt, quench and vibrations of the glass with PET-MAD, 6 runs (111 atoms): 988 to 1,583 s each on 4 vCPUs (AMD EPYC, Intel Xeon).", "r²SCAN relaxation of the glass in our DFT code, 6 runs (111 atoms): 301 to 772 s each on 16 vCPUs (Intel Xeon).", "levels of the glass in our DFT code, once with HSE06 and twice with dielectric-dependent PBE0, 6 runs (111 atoms): 330 to 475 s each on 16 vCPUs (Intel Xeon).", "melt and quench of the insulator on the channel with PET-MAD, 10 runs (292 atoms): 829 to 1,209 s each on 16 vCPUs (AMD EPYC, Intel Xeon).", "r²SCAN relaxation of the stack in our DFT code, 10 runs (382 atoms): 463 to 908 s each on 16 vCPUs (Intel Xeon)."]}